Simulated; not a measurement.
{"formula": "LaMg2Pd9", "space_group": "P4/mmm", "property": "plasma frequency and Fermi velocity", "method": {"name": "r²SCAN", "program": "The DFT code and BoltzTraP2 26.3.1", "known_error": "In our tests on 28 metals, its plasma frequencies missed the measured ones by 13% in the median and were mostly too high, most of all in the magnets Fe and FeSn, at 1.7 and 2.6 times the measured."}, "notes": ["BoltzTraP2 interpolated the bands from 4488 irreducible k-points. The sums over the Fermi surface are at 300 K, without spin–orbit coupling. The plasma frequency is Drude's, unscreened. All electrons are taken to have one mean free path λ, which isn't calculated. Correlations that make electrons heavier are left out."], "caution": "The crystal's structure or ground state is in some doubt; see the notes after the results.", "values": {"plasma_frequency_eV": 3.95, "rms_fermi_velocity_1e5_m_per_s": 3.44, "resistivity_times_mean_free_path_1e-16_ohm_m2": 13.8, "lowest_plasma_frequency_eV": 3.7, "highest_plasma_frequency_eV": 4.07, "resistivity_times_mean_free_path_along_best_axis_1e-16_ohm_m2": 13.1, "resistivity_times_mean_free_path_along_worst_axis_1e-16_ohm_m2": 15.5}, "structure": {"cell": {"a": 4.098, "c": 11.692}, "sites": [["La", "1a", 0, 0, 0], ["Mg", "2g", 0, 0, 0.3433], ["Pd", "1c", 0.5, 0.5, 0], ["Pd", "2e", 0, 0.5, 0.5], ["Pd", "2h", 0.5, 0.5, 0.3421], ["Pd", "4i", 0, 0.5, 0.1841]], "relaxed_in": "r²SCAN", "starting_structure": "a calculated one from the Alexandria database"}, "ground_state": {"method": "r²SCAN", "program": "dft", "energy_above_hull_meV_per_atom": 30, "magnetic_order": "none"}, "notes_on_the_results": {"notes": ["The plasma frequency is 4.07 eV in the ab plane and 3.70 along c, with a root mean square of 3.95. On their own k-mesh, these sums have 0.82 states per eV and atom at the Fermi level.", "The resistivity times λ is 13.1 × 10⁻¹⁶ Ω m² in the ab plane and 15.5 along c, with a harmonic mean of 13.8.", "The remaining notes are on the crystal's structure and ground state.", "Learned potentials relaxed some other structures of this formula and put them higher, and DFT didn't calculate them, so one may still be lower."]}, "run_times": {"this_property": ["r²SCAN single point with band energies (12 atoms, 256 k-points, bands at 50 k-points): 23 s on 4 vCPUs (AMD EPYC).", "r²SCAN single point with band energies, 16 runs (12 atoms, 256 k-points): from 12 s (bands at 115 k-points) to 29 s (bands at 748 k-points) on 16 vCPUs (AMD EPYC), summing to 6.3 min.", "BoltzTraP2, band interpolation and Boltzmann transport, 5 runs (12 atoms, 9 bands): from 5 s (50 irreducible k-points) to 25 s (1,656 irreducible k-points) on 4 vCPUs (Intel Xeon), summing to 54 s.", "BoltzTraP2, band interpolation and Boltzmann transport (12 atoms, 9 bands, 4,488 irreducible k-points): 91 s on 32 vCPUs (Intel Xeon).", "Together these used 2.6 vCPU-hours."]}}